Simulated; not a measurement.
{"formula": "LaNiSi", "space_group": "I4_1md", "property": "Bader charges", "method": {"name": "r²SCAN, with Bader's analysis of the density", "program": "our DFT code", "known_error": "In our tests on over 100 crystals, our DFT code's and VASP's mean charges of an element differed by 0.01 e in the median, and by about 0.3 e at most, in perchlorates, where our DFT code's match a calculation with all the electrons."}, "notes": ["A Bader charge is not an oxidation state: in a salt it's usually smaller, and in an alloy it also counts how the atoms share the space.", "Our own script averages the atoms' charges, and gives any maximum of the density on a bond between two like atoms of a non-metal or metalloid to those atoms.", "Electrons between the atoms, as in an electride, count as an atom's unless the density has a maximum there.", "The remaining notes are on the crystal's structure and ground state.", "A real form can lie above another if it is made at high pressure or temperature. DFT can also misrank two forms, as r²SCAN puts rutile above anatase, and hcp Co above bcc."], "caution": "The crystal's structure or ground state is in some doubt; see the notes after the results.", "structure": {"cell": {"a": 4.193, "c": 13.943}, "sites": [["La", "4a", 0, 0, 0], ["Ni", "4a", 0, 0, 0.4097], ["Si", "4a", 0, 0, 0.5793]], "relaxed_in": "r²SCAN", "starting_structure": "a calculated one from the Materials Project"}, "values": {"mean_charges_e": {"La": 1.5, "Ni": -0.72, "Si": -0.77}, "mean_basin_volumes_Å3": {"La": 21.8, "Ni": 18.0, "Si": 21.5}}, "ground_state": {"method": "r²SCAN", "program": "our DFT code", "energy_above_hull_meV_per_atom": 26, "magnetic_order": "none"}, "notes_on_the_results": {"notes": ["The remaining notes are on the crystal's structure and ground state.", "The crystal lies 26 meV per atom above another structure of this formula, one from Alexandria in space group P2_13."]}, "run_times": {"this_property": ["Our DFT code, r²SCAN single point with Bader charges (6 atoms, 800 k-points): 17 s on 4 vCPUs (AMD EPYC)."]}}